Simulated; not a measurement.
{"formula": "Rb4CaU3S12", "space_group": "Im-3m", "property": "effective masses", "method": {"name": "r²SCAN+rVV10 without spin–orbit coupling or phonons, as the bare bands' conductivity masses, averaged over each edge's carriers at 300 K", "program": "The DFT code and BoltzTraP2 26.3.1"}, "notes": ["The distance to the next band is the least at one k-point, among the states within 0.1 eV of the edge.", "The calculated cell is nearly 4 copies of a smaller one. That folds the bands, so the next band can be the same one, brought from another wavevector.", "In reality an actinide's 5f bands are much changed by spin–orbit coupling and by correlation, which are left out, so the figures for any edge that is made of them are only a rough guide.", "The remaining notes are on the crystal's structure and ground state.", "The ground state's two gaps alone don't show whether spin–orbit coupling has inverted the bands.", "With spin–orbit coupling a gap in r²SCAN+rVV10 is usually too narrow, unless the bands are inverted, so it needn't be nearer the real one than the gap without."], "caution": "Some of these results are doubtful; see the notes after them.", "values": {"electron_mass_mₑ": 4.4, "electron_density_of_states_mass_mₑ": 7.0, "effective_density_of_conduction_states_at_300_K_per_cm3": 4.7e+20, "distance_to_the_next_conduction_band_eV": 0.0, "hole_mass_mₑ": 0.61, "hole_density_of_states_mass_mₑ": 3.2, "effective_density_of_valence_states_at_300_K_per_cm3": 1.4e+20, "distance_to_the_next_valence_band_eV": 0.0}, "structure": {"cell": {"a": 10.358}, "sites": [["Rb", "8c", 0.25, 0.25, 0.25], ["Ca", "2a", 0, 0, 0], ["U", "6b", 0, 0.5, 0.5], ["S", "12d", 0.25, 0, 0.5], ["S", "12e", 0.2647, 0, 0]], "relaxed_in": "r²SCAN+rVV10", "starting_structure": "a calculated one from the Alexandria database"}, "ground_state": {"method": "r²SCAN+rVV10", "program": "dft", "energy_above_hull_meV_per_atom": 62, "magnetic_order": "none"}, "notes_on_the_results": {"notes": ["Three bands meet at the conduction bottom, to within 5 meV.", "Three bands meet at the valence top, to within 5 meV.", "The remaining notes are on the crystal's structure and ground state.", "At its size, the gap in r²SCAN+rVV10 is typically 20 to 40% too narrow, by our tests, and can be under half the real one."], "on_the_method": {"known_error": "We have no test on bands as narrow as its electrons', whose masses depend strongly on the functional, and whose real carriers often hop as small polarons."}}, "run_times": {"this_property": ["r²SCAN+rVV10 single point with band energies, 6 runs (20 atoms, 4×4×4 k-mesh): from 11 s (bands at 10 k-points) to 68 s (bands at 320 k-points) on 16 vCPUs (Intel Xeon), summing to 3.4 min.", "BoltzTraP2, band interpolation and Boltzmann transport (20 atoms, 12 bands, 397 irreducible k-points): 8 s on 4 vCPUs (AMD EPYC).", "Together these used 55 vCPU-minutes."]}}